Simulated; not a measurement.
{"formula": "ScPt2Zn2Ga2", "space_group": "R-3m", "property": "orbital make-up of the electronic states", "method": {"name": "r²SCAN, with Löwdin's projections of the states", "program": "our DFT code", "known_error": "In our tests on 61 crystals, our DFT code and VASP agreed within 0.05 eV on a centre and 1 point on a share nine times in ten, but another choice of orbitals often changes a share by 10 to 60% of itself, and typically moves a centre by 0.1 eV, or by 0.3 for an early metal's d and 0.7 for a metal's p."}, "notes": ["Our DFT code projects the states on free atoms' orbitals, made orthogonal by Löwdin's method, and our own script averages over energy, so counts and shares are approximate.", "A shell's centre is the mean energy of the middle 80% of its filled states, over all its element's atoms, and its marks are the means around their 10% and 90% points. Its count includes its share of the bonds, so a formally empty shell has one too.", "In our tests against measurement (in arXiv:1505.05245 and arXiv:2007.11150), r²SCAN put the d states of Zn and Cd 1.6 to 3.2 eV too high.", "Energies are from the Fermi level, and states are counted down to −12 eV, or −17 for Sc 3d, Zn 3d, Ga 4s and Ga 4p. A shell may have gaps between its marks, so its centre is a mean and needn't be a level. Weight in a distant band can pull a mark far out, and the centre too.", "Densities of states are of both spins, and are converged to about 5%, except beside narrow peaks and in dips. Those at the Fermi level are averaged over about 0.1 eV, so beside a steep edge they take in its tail.", "The rest of the states lies in shells that aren't named, such as most elements' outer s, or in no orbital, as between the atoms. Most metals' empty p shells aren't projected on, so their neighbours' counts and shares take in part of that weight.", "The d shell of Sc is wide enough to take in part of the neighbours' states, so its weight in the filled states and at the Fermi level can be too high.", "These states are calculated without spin–orbit coupling, which would split Pt 5d."], "structure": {"cell": {"a": 4.356, "c": 20.785}, "sites": [["Sc", "3a", 0, 0, 0], ["Pt", "6c", 0, 0, 0.2538], ["Zn", "6c", 0, 0, 0.3919], ["Ga", "6c", 0, 0, 0.1327]], "relaxed_in": "r²SCAN", "starting_structure": "a calculated one from the Alexandria database"}, "values": {"filled_shells": {"Sc 3d": {"electrons_per_atom": 2.1, "centre_eV": -2.47, "lower_mark_eV": -6.4, "upper_mark_eV": -0.2}, "Pt 5d": {"electrons_per_atom": 9.1, "centre_eV": -3.85, "lower_mark_eV": -5.9, "upper_mark_eV": -2.3}, "Zn 3d": {"electrons_per_atom": 9.9, "centre_eV": -7.49, "lower_mark_eV": -7.7, "upper_mark_eV": -6.8}, "Ga 4s": {"electrons_per_atom": 1.2, "centre_eV": -6.82, "lower_mark_eV": -9.7, "upper_mark_eV": -1.7}, "Ga 4p": {"electrons_per_atom": 2.4, "centre_eV": -3.83, "lower_mark_eV": -8.0, "upper_mark_eV": -0.6}}, "states_at_the_fermi_level_per_eV_per_atom": 0.47, "mean_states_per_eV_per_atom_in_ranges_from_the_fermi_level": {"−1.5 to 0 eV": 0.41, "−0.3 to 0 eV": 0.4, "0 to 0.3 eV": 0.43, "0 to 1.5 eV": 0.33}, "shares_at_the_fermi_level_percent": {"Sc 3d": 32, "Ga 4p": 29, "Pt 5d": 13, "Ga 4s": 3, "Zn 3d": 1, "the rest": 22}, "states_at_the_fermi_level_per_eV_per_atom_of_its_element": {"Sc 3d": 1.06, "Pt 5d": 0.21, "Zn 3d": 0.016, "Ga 4s": 0.055, "Ga 4p": 0.48}}, "ground_state": {"method": "r²SCAN", "program": "our DFT code", "energy_above_hull_meV_per_atom": 58, "magnetic_order": "none"}, "notes_on_the_results": {"notes": ["Within 1.5 eV of the Fermi level the density of states, per eV and atom and averaged over about 0.1 eV, is highest (0.51) at −0.65 eV. It stays above half of that from −2.18 to +0.83 eV, which reaches beyond those 1.5 eV. Within 1.5 eV of the Fermi level it is lowest (0.20) at +1.00 eV."]}, "run_times": {"this_property": ["Our DFT code, r²SCAN single point with density of states (7 atoms, 10×10×10 k-mesh, 18×18×18 k-mesh for the density of states): 25 s on 16 vCPUs (AMD EPYC)."]}}